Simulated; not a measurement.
{"formula": "BaIr3Ge2", "space_group": "P6/mmm", "property": "electric field gradients and quadrupole couplings", "method": {"name": "r²SCAN", "program": "dft", "known_error": "These runs use's own PAW data, which differ from the ground state's."}, "notes": ["The gradients are for atoms at rest. Vzz is the tensor's principal value of largest size. A coupling is the size of eQVzz/h, for the isotope's tabulated quadrupole moment Q (Stone, IAEA, INDC(NDS)-0833, 2021).", "Spin–orbit coupling is left out, which can move the gradients at and beside Ir. In our tests it moved some heavy elements' by next to nothing, and Bi's in Bi₂Se₃ by over half."], "caution": "Some of these results are doubtful; see the notes after them.", "values": {"sites": {"Ba": {"Vzz_1e21_V_per_m2": 12.6, "asymmetry": 0.0, "isotope": "137Ba", "quadrupole_coupling_size_MHz": 71.8, "highest_NQR_line_MHz": 35.9}, "Ir": {"Vzz_1e21_V_per_m2": 5.82, "asymmetry": 0.32, "Vzz_axis": "along c", "isotope": "191Ir", "quadrupole_coupling_size_MHz": 115, "highest_NQR_line_MHz": 58.4}, "Ge": {"Vzz_1e21_V_per_m2": -6.56, "asymmetry": 0.0, "isotope": "73Ge", "quadrupole_coupling_size_MHz": 31.1, "highest_NQR_line_MHz": 5.18}}}, "structure": {"cell": {"a": 5.829, "c": 3.75}, "sites": [["Ba", "1a", 0, 0, 0], ["Ir", "3g", 0.5, 0, 0.5], ["Ge", "2c", "1/3", "2/3", 0]], "relaxed_in": "r²SCAN", "starting_structure": "a calculated one from the Alexandria database"}, "ground_state": {"method": "r²SCAN", "program": "dft", "energy_above_hull_meV_per_atom": 90, "magnetic_order": "none"}, "notes_on_the_results": {"notes": ["At Ir, a coarser mesh of k-points changes the gradient by 9%.", "By Löwdin's projections in the DFT code, Ir's d orbitals hold 8.14 electrons, and dxy + dx²−y² − (dxz + dyz)/2 − dz² is +0.02, with z along the axis of Vzz. These counts move charge from anions to cations, so they compare only between sites with like neighbours, and to about 0.03 electron. A positive imbalance makes Vzz more positive, but uneven p orbitals, which aren't counted, often outweigh it.", "The gradient at Ir is less sure than the known error says.", "At Ba and Ge, a coarser mesh of k-points may change the gradient by up to a quarter, or by 0.04 × 10²¹ V/m² where it is small."]}, "run_times": {"this_property": ["r²SCAN single point with electric field gradients (6 atoms, 4,312 k-points): 43 s on 4 vCPUs (Intel Xeon).", "r²SCAN single point with electric field gradients on a coarser k-mesh as a check (6 atoms, 2,057 k-points): 17 s on 4 vCPUs (Intel Xeon).", "r²SCAN single point (6 atoms, 1,053 k-points): 22 s on 4 vCPUs (Intel Xeon).", "Together these used 5.5 vCPU-minutes."]}}